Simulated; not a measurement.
{"formula": "MgSb2F12", "space_group": "P-1", "property": "barrier to an ion's migration", "of": {"ion": "F", "charge": -1, "mechanism": "vacancy", "path": "the easiest"}, "method": {"name": "r²SCAN+rVV10 in a supercell, on paths from nudged elastic bands in the learned potential PET-MAD", "program": "The DFT code, with UPET 0.3.1 and ASE 3.30 for the paths", "known_error": "For halide vacancies in seven simple salts in our tests, plain r²SCAN missed measured barriers by about 0.15 eV on average, and made the fluorides' too low."}, "notes": ["The barrier is the least energy, above the lowest form of one isolated vacancy, at which the hops that were found join into an endless path. The energy to make the vacancy, its binding to other defects, and zero-point motion are left out.", "The supercell has 60 atoms and repeats every 9.8 Å, with the crystal's lattice held. The vacancy is made by removing F⁻, against a uniform background charge, so no polaron goes with it.", "The potential's own figures come from structures that the learned potential PET-MAD relaxed and DFT didn't. The potential was trained on r²SCAN, and has no notion of charge.", "The limiting hop is that of DFT's path, and needn't be the one that sets the potential's own barrier.", "An element's sites are numbered in the order in which the structure lists them.", "The search follows a limited number of forms and hops, and can miss a lower path.", "Fixed settings of the search for hops, unless a run says otherwise: BFGS relaxes the defect's forms to 0.015 eV/Å or for 150 steps, whichever comes first. Each hop is first relaxed halfway along, in up to 5 of the roomiest ways past the atoms in between. Only hops that may bear on a barrier, and a few more, get a band, by one of those ways. Another way gets one only if its middle lies below that band's top, so a lower way can be missed. A band starts with 5 to 9 images between its ends, and has springs of 1 eV/Å² and the improved tangent. FIRE moves it to 0.3 eV/Å or for 25 steps, and then, with its top image climbing and looser limits for the others, to 0.04 eV/Å or for 80 steps. A band that passes a resting place is split there. A top image that hasn't settled is then moved on its own, by BFGS. A hop is given up if its ends relax to other places, if over 0.12 eV/Å is left on its top image, or if an atom jumps over 2.2 Å between images. In a larger cell BFGS relaxes each form and saddle to 0.01 eV/Å or for 110 steps, with a saddle kept from moving along its unstable mode, or along its band if none is found. It counts as lost there if its fastest atom's distance to one of its 4 nearest neighbours changes by over 0.3 Å. Any band still running 120 minutes into the search is stopped, and so is any relaxation at 180 minutes.", "Fixed settings of the denser bands in PET-MAD: up to 12 hops that still have no saddle, and may decide the easiest path or the barrier that was asked for, get such bands from two starts, and keep the lower. Those have 7 to 35 images between their ends, whatever number the run has set, and springs of 5 eV/Å². FIRE moves them whole for up to 250 steps, and only then do their top images climb, by BFGS. They are given up 220 minutes into the search, and in this potential the search's other two limits on time are 180 minutes longer than usual.", "Fixed settings of DFT's correction of a hop: it takes up to 10 quasi-Newton steps, which start from the potential's force constants and move no atom over 0.2 Å. They end once the next is predicted to change the energy by under 0.02 eV, or 0.06 after the last that is allowed, and that change is added. A saddle whose first forces reach 0.15 eV/Å (rms) is also tested by a step off it, if any step is left.", "The values leave out spin–orbit coupling.", "The remaining notes are on the crystal's structure and ground state.", "The gap of a halide in r²SCAN+rVV10 is typically 25 to 35% too narrow, by our tests."], "caution": "Some of these results are doubtful; see the notes after them.", "values": {"barrier_eV": 0.57, "path_crosses_the_crystal": "along a", "hops_calculated_in_DFT": [{"between": "F5 and F2", "length_Å": 2.83, "saddle_above_the_lowest_form_eV": 0.57}, {"between": "F2 and F2", "length_Å": 2.82, "saddle_above_the_lowest_form_eV": 0.58}], "energy_above_the_lowest_form_eV": {"F5": 0.0, "F6": 0.05, "F2": 0.2, "F4": 0.27, "F3": 0.4}, "neighbours_of_the_moving_ion": {"at_the_limiting_saddle": "1 Sb at 1.93 Å and 5 F at 2.49 to 2.81 Å", "nearest_other_atom_there": "Sb at 2.74 Å", "nearest_Sb_there_had_they_not_moved": "2.36 Å", "nearest_Sb_when_it_is_on_its_lattice_site": "1 at 1.85 Å"}, "by_the_learned_potential_alone": {"barrier_without_size_correction_eV": 0.55, "energies_along_the_limiting_hop_without_size_correction_eV": [0.0, 0.01, 0.05, 0.13, 0.23, 0.34, 0.45, 0.54, 0.59, 0.57, 0.47, 0.4, 0.36, 0.35, 0.39, 0.43, 0.42, 0.37, 0.32, 0.26, 0.21, 0.18, 0.17, 0.15], "limiting_hop_bows_by_Å": 0.4}}, "structure": {"cell": {"a": 4.933, "b": 5.337, "c": 8.507, "alpha": 74.33, "beta": 89.59, "gamma": 63}, "sites": [["Mg", "1a", 0, 0, 0], ["Sb", "2i", 0.2654, 0.5104, 0.7337], ["F", "2i", 0.0092, 0.7339, 0.8724], ["F", "2i", 0.0345, 0.2604, 0.4468], ["F", "2i", 0.0737, 0.26, 0.807], ["F", "2i", 0.4502, 0.7464, 0.0636], ["F", "2i", 0.4575, 0.7456, 0.7112], ["F", "2i", 0.4617, 0.7467, 0.3708]], "relaxed_in": "r²SCAN+rVV10", "starting_structure": "a guess, made by putting other elements into another crystal's structure, and relaxing or resizing it with learned potentials"}, "ground_state": {"method": "r²SCAN+rVV10", "program": "dft", "energy_above_hull_meV_per_atom": 0, "magnetic_order": "none"}, "notes_on_the_results": {"notes": ["As the potential relaxes it in this supercell, without DFT, the vacancy is lowest at F5. It is 0.03 eV higher at F6, 0.15 eV higher at F2, 0.19 eV higher at F4 and 0.33 eV higher at F3. A plain vacancy at F1 isn't stable.", "For 2 of the other forms, DFT's energy is that of a structure which the potential relaxed and DFT didn't, since DFT's forces on it were already small. The path also needs 2 other kinds of hop, with lower saddles, which this calculation left to the potential.", "The barrier isn't corrected for the strain between the defect and its periodic copies, which is often worth 0.1 eV. The potential's correction, from a cell of 300 atoms (14.7 Å), wasn't applied, since its energies shift there against each other by up to 0.17 eV, which for an anion's vacancy may come from a change of its charge in the potential, and not from strain. With the larger cell's energies, the potential's own barrier would go from 0.55 to 0.44 eV. No elastic band was run there, and its forms and saddles were only relaxed again, so one of them may have turned into another. By a sum over point charges, the charge's interaction with its copies makes the barrier too high by about 0.5 eV divided by the static permittivity, which wasn't calculated.", "In the potential, and before any correction for the cell's size, the limiting hop has a resting place on the way, 0.25 eV below the saddle.", "On the potential's vacancy and saddle, r²SCAN+rVV10 found forces of 0.16 eV/Å (rms). Relaxing them in r²SCAN+rVV10 moved atoms by up to 0.15 Å. That took 1 step for the vacancy and 2 steps for the saddle.", "Of 40 candidate hops, the potential has a finished band for 32. With no correction for the cell's size, it has the limiting hop's top at 0.59 eV. The lowest hops that this calculation left to the potential are one from F6 to F4, of 2.61 Å along c, with its top at 0.21 eV; one from F5 to F6, of 2.75 Å, at 0.21 eV; one from F6 to F2, of 2.76 Å, at 0.22 eV. Those with no finished band include one from F6 to F3, of 3.07 Å, whose roughly relaxed middle lies at 0.83 eV (though its saddle is probably over 0.91).", "By the potential alone, on structures that it relaxed and with its size corrections, joining hops into one network in the ac plane takes 0.21 eV more than its own easiest path.", "Joining hops into one network in all three directions takes 0.78 eV, by a calculation that rests partly on structures which only the potential relaxed.", "To the potential this lattice is squeezed, with a mean pressure of 1.1 GPa, which can shift its own values.", "In the supercell the potential has 0.55 eV for the saddle that limits its own easiest path, and on the same structures, with no atom moved, a second potential, PET-OMat, has 0.52 eV."]}, "run_times": {"this_property": ["The learned potential PET-MAD, relaxations and nudged elastic bands for a vacancy's hops, then single points of the smaller cell in PET-OMat (59 atoms, at least 32 paths, minima and saddles relaxed again with 299 atoms): 4.4 h on 16 vCPUs (AMD EPYC).", "The learned potential PET-MAD, finite-difference Hessian to precondition DFT's steps, 7 runs (59 atoms): 41 to 59 s each on 4 vCPUs, summing to 5.5 min.", "r²SCAN+rVV10 single point, 17 runs (59 atoms, 1 k-point, charged cell): 9 to 21 s each on 4 vCPUs, summing to 3.6 min.", "Together these used 71 vCPU-hours."]}}